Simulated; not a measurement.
{"formula": "Er2SiO4Se", "space_group": "Pbcm", "property": "electric field gradients and quadrupole couplings", "method": {"name": "r²SCAN", "program": "our DFT code", "known_error": "In our tests on 74 crystals, 83 quadrupole couplings of various elements lay typically 10% from the measured ones, and within 25% four times in five, though small ones can be far off."}, "notes": ["The gradients are for atoms at rest. Vzz is the tensor's principal value of largest size. A coupling is the size of eQVzz/h, for the isotope's tabulated quadrupole moment Q (Stone, IAEA, INDC(NDS)-0833, 2021). A site's number counts its element's sites in the structure's order.", "Any hyperfine field from the 4f moments of Er is left out.", "The remaining notes are on the crystal's structure and ground state.", "Er is calculated as trivalent, with its 4f electrons held in the core, so their moment and levels are left out. Its PAW file is pslibrary's, regenerated with an added f projector that was set by agreement with VASP.", "The gap in r²SCAN is usually too narrow, but the 4f levels that are left out, above all Pr's and Tb's, can really lie inside a wide gap, and make the real one narrower still."], "caution": "Some of these results are doubtful; see the notes after them.", "structure": {"cell": {"a": 5.948, "b": 6.859, "c": 10.692}, "sites": [["Er", "4c", 0.1079, 0.25, 0], ["Er", "4d", 0.368, 0.5272, 0.25], ["Si", "4c", 0.6126, 0.25, 0], ["O", "8e", 0.2229, 0.5674, 0.0317], ["O", "8e", 0.4446, 0.2414, 0.6212], ["Se", "4d", 0.0751, 0.871, 0.25]], "relaxed_in": "r²SCAN", "starting_structure": "a calculated one from the Materials Project"}, "values": {"sites": {"Er1": {"Vzz_1e21_V_per_m2": null}, "Er2": {"Vzz_1e21_V_per_m2": null}, "Si": {"Vzz_1e21_V_per_m2": 2.36, "asymmetry": 0.14}, "O1": {"Vzz_1e21_V_per_m2": 4.33, "asymmetry": 0.17, "Vzz_axis": "towards a neighbouring Si", "isotope": "17O", "quadrupole_coupling_size_MHz": 2.68, "highest_NQR_line_MHz": 0.8}, "O2": {"Vzz_1e21_V_per_m2": 3.59, "asymmetry": 0.16, "Vzz_axis": "towards a neighbouring Si", "isotope": "17O", "quadrupole_coupling_size_MHz": 2.22, "highest_NQR_line_MHz": 0.664}, "Se": {"Vzz_1e21_V_per_m2": 4.83, "asymmetry": 0.95}}}, "ground_state": {"method": "r²SCAN", "program": "our DFT code", "energy_above_hull_meV_per_atom": 2, "magnetic_order_without_4f_moments": "none"}, "notes_on_the_results": {"notes": ["In 10²¹ V/m², Vzz comes out as +23.5 (asymmetry 0.12) at Er1 and +15.7 (asymmetry 0.57) at Er2. That isn't given as a value, since the 4f electrons are frozen as a round shell, which leaves out their own gradient.", "By Löwdin's projections, O1's p orbital along the axis of Vzz holds 1.63 electrons, and the two across it 1.73 each on average; O2's p orbital along the axis of Vzz holds 1.64 electrons, and the two across it 1.72 each on average. These counts move charge from anions to cations, so they compare only between sites with like neighbours, and to about 0.03 electron. In our tests an imbalance of under 0.2 electron followed the gradient poorly.", "Where the asymmetry is near 1, Vzz's sign and axis say little."]}, "run_times": {"this_property": ["Our DFT code, r²SCAN single point with electric field gradients (32 atoms, 90 k-points): 13 s on 16 vCPUs (AMD EPYC).", "Our DFT code, r²SCAN single point (32 atoms, 90 k-points): 20 s on 16 vCPUs (AMD EPYC).", "Together these used 8.8 vCPU-minutes."]}}